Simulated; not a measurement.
{"formula": "CoRh4Ga3", "space_group": "Pmmm", "property": "plasma frequency and Fermi velocity", "method": {"name": "r²SCAN", "program": "The DFT code and BoltzTraP2 26.3.1", "known_error": "In our tests on 28 metals, its plasma frequencies missed the measured ones by 13% in the median and were mostly too high, most of all in the magnets Fe and FeSn, at 1.7 and 2.6 times the measured."}, "notes": ["BoltzTraP2 interpolated the bands from 435 irreducible k-points. The sums over the Fermi surface are at 300 K, without spin–orbit coupling. The plasma frequency is Drude's, unscreened. All electrons are taken to have one mean free path λ, which isn't calculated. Correlations that make electrons heavier are left out.", "These are the figures of the magnetic order that is given, and can change much with that order.", "The remaining notes are on the crystal's structure and ground state.", "r²SCAN puts the magnetic metals Cr, Fe and Co too low in energy beside many of their compounds, so one that has been made can seem unstable, most of all where that element is among its competing phases.", "r²SCAN can give a metal moments that are too large, or that the real one lacks, and can choose the wrong order."], "structure": {"cell": {"a": 2.995, "b": 4.213, "c": 8.462}, "sites": [["Co", "1a", 0, 0, 0], ["Rh", "1f", 0.5, 0.5, 0], ["Rh", "1h", 0.5, 0.5, 0.5], ["Rh", "2s", 0.5, 0, 0.2557], ["Ga", "1c", 0, 0, 0.5], ["Ga", "2r", 0, 0.5, 0.2417]], "relaxed_in": "r²SCAN", "starting_structure": "a calculated one from the Alexandria database"}, "values": {"plasma_frequency_eV": 3.01, "rms_fermi_velocity_1e5_m_per_s": 3.96, "resistivity_times_mean_free_path_1e-16_ohm_m2": 26.0, "lowest_plasma_frequency_eV": 2.34, "highest_plasma_frequency_eV": 3.74, "resistivity_times_mean_free_path_along_best_axis_1e-16_ohm_m2": 17.3, "resistivity_times_mean_free_path_along_worst_axis_1e-16_ohm_m2": 38.1}, "ground_state": {"method": "r²SCAN", "program": "dft", "energy_above_hull_meV_per_atom": 16, "magnetic_order": "antiferromagnetic"}, "notes_on_the_results": {"notes": ["The plasma frequency is 3.74 eV along a, 2.78 along c and 2.34 along b, with a root mean square of 3.01. On their own k-mesh, these sums have 0.30 states per eV and atom at the Fermi level.", "The resistivity times λ is 17.3 × 10⁻¹⁶ Ω m² along a, 31.8 along c and 38.1 along b, with a harmonic mean of 26.0."]}, "run_times": {"this_property": ["r²SCAN single point with band energies, 6 runs (16 atoms, 420 k-points, spin-polarised): from 54 s (bands at 218 k-points) to 1.7 min (bands at 320 k-points) on 16 vCPUs (AMD EPYC), summing to 6.9 min.", "BoltzTraP2, band interpolation and Boltzmann transport, 3 runs (16 atoms, 20 bands): from 7 s (74 irreducible k-points) to 8 s (435 irreducible k-points) on 4 vCPUs (AMD EPYC), summing to 23 s.", "Together these used 1.9 vCPU-hours."]}}